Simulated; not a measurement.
{"formula": "Bi2WO6", "space_group": "Pca2_1", "property": "self-trapping of a carrier as a small polaron", "of": {"carrier": "electron"}, "method": {"name": "r²SCAN supercell at one k-point, searched from several distortions in PBEsol, with the carrier's self-interaction avoided by taking its energy from an orbital of the distorted, neutral cell and its forces from a run with a twentieth of it, and corrected for the cell's size", "program": "VASP 6.6.1, with our DFT code for the permittivities, and pydefect 0.10.1 for the correction", "known_error": "In 34 cases in oxides and halides, of which only three were free holes, it agreed with measurement on whether a carrier traps itself."}, "notes": ["Spin–orbit coupling is left out, which on W could change the trapping energy by a tenth of an eV or more."], "caution": "Some of these results are doubtful; see the notes after them.", "values": {"trapping_energy_eV": null}, "structure": {"cell": {"a": 5.48, "b": 16.569, "c": 5.5}, "sites": [["Bi", "4a", 0.0228, 0.0768, 0], ["Bi", "4a", 0.0242, 0.5768, 0.4917], ["W", "4a", -0.0042, 0.7503, 0.0297], ["O", "4a", 0.0701, 0.1422, 0.6092], ["O", "4a", 0.0755, 0.643, 0.0977], ["O", "4a", 0.2149, 0.7694, 0.7952], ["O", "4a", 0.2283, 0.2688, 0.8498], ["O", "4a", 0.2356, 1.0003, 0.2863], ["O", "4a", 0.2352, 0.5005, 0.7766]], "relaxed_in": "r²SCAN", "starting_structure": "a measured one from the Crystallography Open Database"}, "ground_state": {"method": "r²SCAN", "program": "our DFT code", "energy_above_hull_meV_per_atom": 0, "magnetic_order": "none"}, "notes_on_the_results": {"notes": ["The supercell has 144 atoms, and its images lie 11.0 Å apart. In that cell, at one mean-value k-point, away from Γ, VASP relaxed two starting distortions with PBEsol, and then with r²SCAN the lowest that stayed localised. In r²SCAN, at that k-point, the undistorted cell's lowest empty orbital is 77% on W and 21% on O, counting only what lies within spheres about the atoms, which would miss much of it if it is s-like. The electron's level is the energy of the lowest empty orbital of the distorted, neutral cell.", "The numbers below aren't settled, and the electron may not be trapped at all, since it is spread over many atoms, and bound only by the correction for the cell's size.", "The electron may trap itself, but gains only 0.14 eV over a free one at the conduction-band bottom, which is within this method's error. Its level lies 0.92 eV below that edge, and the distortion costs 0.78 eV of that. In this small cell the electron is on the verge of spreading out, so these numbers are for the lowest-energy structure in which it stayed localised. The true polaron may be a little wider, with a slightly different energy, and its level's depth is less certain than usual.", "24% of its orbital is on one W, with 38% in all on four more W, up to 5.5 Å away. The first W's 6 bonds to O, of 1.80 to 2.18 Å, change by between −0.04 and +0.06 Å.", "These energies already include pydefect's correction for the cell's small size, mostly for the ions' polarisation beyond it. It lowers the electron's energy by 0.24 eV and deepens its level by 0.44 eV, but those parts depend on the supercell, and only the totals belong to the crystal. The correction uses a high-frequency permittivity of 5.5 to 5.8 by axis, and a static permittivity of 34 to 49 by axis.", "Hopping barrier: 0.00 eV, too small to resolve, since the electron's energy is about as low at a hop's midpoint as at its ends. The hop that was calculated, between equivalent sites, moves the centre of the pair 2.75 Å, as one W stays and takes a new partner. Tunnelling is left out. In our one comparison with a measured barrier for an electron, in LiNbO₃, this method's was 0.26 eV too low.", "The remaining notes are on the crystal's structure and ground state.", "Without spin–orbit coupling, a wide gap in r²SCAN of an oxide of Bi is typically within about 10% of the measured edge of absorption."]}, "run_times": {"this_property": ["Our DFT code, r²SCAN single point (36 atoms, 18 k-points): 54 s on 4 vCPUs (Intel Xeon Platinum 8488C).", "Our DFT code, r²SCAN DFPT Γ-point phonons, permittivity and Born charges with their ground state (36 atoms, 32 k-points, further k-points of its own for the field's response): 10 s on one H100 GPU.", "pydefect, finite-size charge corrections, 5 runs: 3 to 6 s each on 4 vCPUs (Intel Xeon), summing to 18 s."]}}